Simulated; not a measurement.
{"step": "Co(EtCp)* → Co(cyclo[C(CHCH3)CHCHCHCH])* + H*", "abbreviations": {"EtCp": "ethylcyclopentadienyl, C7H9"}, "face": "CoSi₂(110)", "about": "Part of a network of reactions for the thermal atomic layer deposition of CoSi2 on itself. The slab was cut from the crystal at rev-vdW-DF2's lattice (a = 5.349 Å), and is 7.6 Å thick, with its lowest 60% of atoms held and Co and Si outermost. In rev-vdW-DF2 its surface energy is 16% above that of the lowest face that was tried, (111), at chemical potentials midway between those of the film's equilibria with its two neighbouring solids. In rev-vdW-DF2's tests of this slab with Cl, CO and an adatom, a finer k-mesh than the energies' moved an energy of adsorption by up to 0.03 eV (1.8%), a wider cell (where the site was the same) by 0.02 eV (1.3%), and more held layers by 0.03 eV (1.8%), where the percentages are of those energies' mean size.", "method": "Plane-wave PAW DFT in our DFT code. rev-vdW-DF2 made the structures and vibrations, from starts that learned potentials proposed, and r²SCAN+rVV10, optB88-vdW and RPBE are single points on those structures. optB88-vdW is close kin to rev-vdW-DF2, so their agreement shows little, and RPBE has no dispersion, so it binds large fragments too weakly. A star marks what is adsorbed. Each fragment is alone in its cell on a clean face, where a film that grows is crowded and rough. Energies are electronic, with no zero-point energy unless they say so. The slab is Co30Si60, with its lowest 54 atoms held, in a cell of 1.21 nm² by 25 Å, with a dipole correction. Its k-mesh is 2×2 shifted for structures and 3×3 shifted for energies, which are extrapolated from a Gaussian smearing of 0.2 eV. Each energy had a search for lower electronic states. rev-vdW-DF2's also tested for a magnet, and the other methods have spin only where it found one. Wavenumbers are with the slab held still, so by the reduced mass the stretch of a bond to one of its atoms is too low, by up to about half where that atom is much the lighter. Reactants and products are each at their lowest found, and apart, from runs that aren't among those timed here. Atoms count as bonded within 1.22 times the sum of their covalent radii plus 0.1 Å, and hollows of different stacking aren't told apart.", "search": "The learned potential PET-MAD began 18 scans and 40 guesses with the bonds half made, and refined the lowest, which it also tried at 24 other places. Another learned potential climbed from 32 copies of the lowest tops. DFT tried 2 of the lowest paths, and a lower one may exist. Moves between sites and conformers are taken to be faster than the step. One calculator jumped between all these structures, which is the likely cause of any warning on its trajectory's energy.", "known_errors": ["Against 15 barriers of small molecules on Ru, Rh, Ir and NiAl, derived from measurements (three are those of functionals that match molecular beams, one of them RPBE), the mean absolute error was 0.41 eV (46% of the mean size) in rev-vdW-DF2, 0.50 (55%) in r²SCAN+rVV10, 0.35 (39%) in optB88-vdW and 0.16 (18%) in RPBE. On average rev-vdW-DF2 put the 7 from the gas 0.56 eV (77%) too low, the 5 splittings on the surface 0.29 eV (31%) too low and the 3 recombinations 0.28 eV (22%) too high. In rev-vdW-DF2, 29 differences between them of over 0.2 eV (0.87 on average) were 58% off, and 86% had the right sign. So rev-vdW-DF2 missed our pass mark (0.2 eV and 25%, with differences under 50% off and 85% right in sign). RPBE met it. Trends between faces are barely tested. No measured case had a halogen, a precursor or a large ligand, or was on Mo or a silicide.", "In all 26 whole reactions that were checked against tabulated enthalpies (of metal halides, carbonyls and RuO₄), all four methods put the way from the gaseous precursor to the film too far uphill, by a mean 1.6 to 1.9 eV a molecule (47% to 57% of the mean size). Their spread doesn't show this error, and how it's shared among the steps is unknown.", "A random 162 steps were searched again on PET-MAD alone, about three times as hard and from another seed. In rev-vdW-DF2 its top was over 0.1 eV lower (about 14% of a typical barrier) in 24, and that much higher in 11. Only 10 of the lower ones were converged saddles that lead to the products, and those were at most 0.5 eV lower.", "As a test of the program alone, VASP made r²SCAN+rVV10 single points on the same structures for 1099 steps of smaller fragments without spin. Its barriers differed from our DFT code's by a mean 0.004 eV (0.6% of their mean size), and by at most 0.03."], "outcome": "The top is a saddle that was converged on DFT's forces, with a negative curvature along its mode. DFT relaxations from its two sides gave the structures before and after it. Those could stop at 0.05 eV/Å, so either may be a shelf and no true minimum.", "top_above_the_reactants_eV": {"rev-vdW-DF2": 0.65, "r²SCAN+rVV10": 0.74, "optB88-vdW": 0.9, "RPBE": 1.19, "range": "0.54 eV, 62% of their mean size (0.25 eV without RPBE)"}, "reaction_energy_eV": {"rev-vdW-DF2": -0.08, "r²SCAN+rVV10": -0.12, "optB88-vdW": 0.07, "RPBE": 0.55, "range": "0.67 eV, 327% of their mean size (0.19 eV without RPBE)", "signs": "differ"}, "rates": {"about": "By transition-state theory, at kT/h over the highest in free energy of the top and the two sides, with no tunnelling, diffusion or count of equivalent paths. Where two fragments meet, a constant is per site, and is to be multiplied by both coverages. The adsorbate's atoms vibrate harmonically on a rigid slab, with imaginary modes and those under 50 cm⁻¹ raised to that, which understates the entropy of what is loosely bound.", "°C": [200, 300, 400], "forward": {"rev-vdW-DF2_zero_point_change_to_the_top_eV": -0.23, "rev-vdW-DF2_prefactor_over_the_top_at_300_°C_per_s": "1.2e+12", "log10_rate_constant_per_s": {"rev-vdW-DF2": [7.5, 8.4, 9.0], "r²SCAN+rVV10": [6.6, 7.6, 8.4], "optB88-vdW": [4.9, 6.2, 7.1], "RPBE": [1.8, 3.7, 5.0], "range": [5.7, 4.7, 4.0], "range_without_RPBE": [2.6, 2.2, 1.9]}}, "backward": {"rev-vdW-DF2_zero_point_change_to_the_top_eV": -0.08, "rev-vdW-DF2_prefactor_over_the_top_at_300_°C_per_s": "5.0e+13", "log10_rate_constant_per_s": {"rev-vdW-DF2": [6.7, 8.0, 8.9], "r²SCAN+rVV10": [5.3, 6.8, 7.9], "optB88-vdW": [5.6, 7.1, 8.1], "RPBE": [7.6, 8.8, 9.6], "range": [2.3, 2.0, 1.7], "range_without_RPBE": [1.4, 1.2, 1.0]}}}, "in_rev-vdW-DF2": {"apart": {"Co(EtCp)*": "Co to 2 Co and 2 Si", "Co(cyclo[C(CHCH3)CHCHCHCH])*": "Co to 3 Co and 4 Si; C to 1 Co (×2); C to 1 Si (×2)", "H*": "H to 1 Co and 1 Si"}, "along_the_path": {"before": {"eV_against_the_top_on_the_structures_mesh": -0.58, "parting_C6–H7_Å": 1.13, "bonded": "Co to 4 Co and 6 Si; C to 1 Co (×2)"}, "top": {"eV_against_the_top_on_the_structures_mesh": 0.0, "parting_C6–H7_Å": 1.72, "bonded": "Co to 4 Co and 6 Si; H to 1 Co; C to 1 Co (×2); C to 1 Si"}, "after": {"eV_against_the_top_on_the_structures_mesh": -0.17, "parting_C6–H7_Å": 2.54, "bonded": "Co to 4 Co and 6 Si; H to 1 Co and 1 Si; C to 1 Co (×2); C to 1 Si"}}, "at_the_top": {"bonds_to_the_slab_Å": {"Co1–Si(s)": [2.35, 2.37, 2.39, 2.42, 2.46, 2.5], "Co1–Co(s)": [2.62, 2.65, 2.66, 2.68], "H7–Co(s)": [1.66], "C10–Co(s)": [2.27], "C12–Co(s)": [2.23], "C16–Si(s)": [2.02]}, "own_bonds_Å": {"C2–C6": 1.5, "C6–C9": 1.38, "C9–C10": 1.44, "C10–C12": 1.42, "Co1–C14": 2.06, "C12–C14": 1.47, "C9–C16": 1.48, "C14–C16": 1.52}, "bader_charge_e": -0.87, "bader_charges_e": {"Co1": -0.07, "C2": 0.03, "C6": -0.04, "C9": -0.01, "C10": -0.12, "C12": -0.13, "C14": -0.13, "C16": -0.48}, "work_function_eV": {"clean": 5.09, "with_it": 4.36}, "d_band_centre_of_the_bonded_atoms_when_clean_eV": -1.29, "largest_move_of_a_slab_atom_Å": 0.22, "wavenumbers_cm-1": "632i 75 97 125 147 157 182 203 223 234 246 248 374 406 470 586 631 641 753 781 809 824 855 885 898 910 925 944 979 1004 1041 1072 1153 1175 1202 1238 1285 1341 1357 1372 1428 1433 1547 2927 2981 3007 3026 3037 3046 3058 3117", "structure_Å": "Co1 0.00 0.00 0.03; C2 -5.16 1.18 3.48; H3 -5.39 0.18 3.09; H4 -5.15 1.12 4.58; H5 -5.99 1.85 3.21; C6 -3.86 1.71 2.96; H7 -4.31 1.84 1.31; H8 -3.67 2.78 3.12; C9 -2.76 0.93 2.65; C10 -2.76 -0.50 2.41; H11 -3.54 -1.18 2.74; C12 -1.43 -0.91 2.13; H13 -1.05 -1.90 2.38; C14 -0.54 0.26 2.00; H15 0.38 0.28 2.58; C16 -1.49 1.44 2.09; H17 -1.10 2.40 2.46; Co(s) -0.66 1.82 -1.79; Co(s) 0.59 -1.68 -1.89; Si(s) 1.30 0.52 -1.94; Si(s) -1.37 -0.39 -1.87; Co(s) 2.52 0.92 -0.02; Co(s) -2.52 -0.84 0.18; Si(s) -1.98 1.52 0.13; Si(s) -0.70 -2.28 -0.09; Si(s) 0.74 2.34 -0.06; Si(s) 1.94 -1.32 0.04; Co(s) -3.93 2.75 -0.03"}}, "doubts": ["Some of these results are doubtful; see the notes after them."], "notes_on_the_results": {"doubts": ["Co(cyclo[C(CHCH3)CHCHCHCH])* moves distant atoms of the slab by up to 0.47 Å, so its energy may include a change of the face itself."]}, "run_times": ["a search for a fragment's poses with the learned potential PET-MAD (107 atoms): 905 s on 16 vCPUs (AMD EPYC).", "a search for a step's saddles with the learned potential PET-MAD (107 atoms): 1,783 s on 16 vCPUs (Intel Xeon).", "rev-vdW-DF2 search for a saddle and its ends in our DFT code, with the learned potential PET-MAD choosing the steps (107 atoms): 955 s on 16 vCPUs (Intel Xeon).", "rev-vdW-DF2 relaxation of a slab in our DFT code (90 atoms): 25 s on 16 vCPUs (AMD EPYC).", "rev-vdW-DF2 single point on a slab in our DFT code, with a search for lower electronic states, 3 runs (90 to 107 atoms): 59 to 750 s each on 16 vCPUs (AMD EPYC, Intel Xeon).", "r²SCAN+rVV10 single point on a slab in our DFT code, with a search for lower electronic states, 2 runs (90 to 107 atoms): 132 to 211 s each on 16 vCPUs (AMD EPYC).", "optB88-vdW single point on a slab in our DFT code, with a search for lower electronic states, 2 runs (90 to 107 atoms): 47 to 154 s each on 16 vCPUs (AMD EPYC, Intel Xeon).", "RPBE single point on a slab in our DFT code, with a search for lower electronic states, 2 runs (90 to 107 atoms): 38 to 82 s each on 16 vCPUs (AMD EPYC, Intel Xeon).", "searches for saddles and their ends with a learned potential, and not DFT (107 atoms): 16 s on one shared H100.", "rev-vdW-DF2 force constants of an adsorbate by finite differences in our DFT code, 3 runs (107 atoms): 514 to 724 s each on 16 vCPUs (AMD EPYC, Intel Xeon)."]}